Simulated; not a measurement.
{"step": "Al(C2H5)(dmap)* → Al(dmap)* + C2H5*", "abbreviations": {"dmap": "1-dimethylamino-2-propoxide, C5H12NO"}, "face": "θ-CuAl₂(001)", "about": "Part of a network of reactions for the thermal atomic layer deposition of CuAl2 on itself. The slab was cut from the crystal at rev-vdW-DF2's lattice (a = 6.044, c = 4.870 Å), and is 7.1 Å thick, with its lowest 55% of atoms held and Al outermost. In rev-vdW-DF2 it had the lowest surface energy of 29 endings of 9 low-index faces that aren't polar, each in its smallest cell, at chemical potentials midway between those of the film's equilibria with its two neighbouring solids. In rev-vdW-DF2's tests of this slab with Cl, CO and an adatom, a finer k-mesh than the energies' moved an energy of adsorption by up to 0.07 eV (5.8%), a wider cell (where the site was the same) by 0.02 eV (1.8%), and more held layers by 0.10 eV (8.0%), where the percentages are of those energies' mean size. The film is taken to be this form of the crystal, though it may grow in another, or be amorphous.", "method": "Plane-wave PAW DFT in our DFT code. rev-vdW-DF2 made the structures and vibrations, from starts that learned potentials proposed, and r²SCAN+rVV10, optB88-vdW and RPBE are single points on those structures. optB88-vdW is close kin to rev-vdW-DF2, so their agreement shows little, and RPBE has no dispersion, so it binds large fragments too weakly. A star marks what is adsorbed. Each fragment is alone in its cell on a clean face, where a film that grows is crowded and rough. Energies are electronic, with no zero-point energy unless they say so. The slab is Al80Cu30, with its lowest 60 atoms held, in a cell of 1.83 nm² by 25 Å, with a dipole correction. Its k-mesh is 2×2 shifted for structures and 3×3 for energies, which are extrapolated from a Gaussian smearing of 0.2 eV. Each energy had a search for lower electronic states. rev-vdW-DF2's also tested for a magnet, and the other methods have spin only where it found one. Wavenumbers are with the slab held still, so by the reduced mass the stretch of a bond to one of its atoms is too low, by up to about half where that atom is much the lighter. Reactants and products are each at their lowest found, and apart, from runs that aren't among those timed here. Atoms count as bonded within 1.22 times the sum of their covalent radii plus 0.1 Å, and hollows of different stacking aren't told apart.", "search": "The learned potential PET-MAD began 18 scans and 40 guesses with the bonds half made, and refined the lowest, which it also tried at 24 other places. Another learned potential climbed from 32 copies of the lowest tops. DFT tried 1 of the lowest paths, and a lower one may exist. Moves between sites and conformers are taken to be faster than the step. One calculator jumped between all these structures, which is the likely cause of any warning on its trajectory's energy.", "known_errors": ["Against 15 barriers of small molecules on Ru, Rh, Ir and NiAl, derived from measurements (three are those of functionals that match molecular beams, one of them RPBE), the mean absolute error was 0.41 eV (46% of the mean size) in rev-vdW-DF2, 0.50 (55%) in r²SCAN+rVV10, 0.35 (39%) in optB88-vdW and 0.16 (18%) in RPBE. On average rev-vdW-DF2 put the 7 from the gas 0.56 eV (77%) too low, the 5 splittings on the surface 0.29 eV (31%) too low and the 3 recombinations 0.28 eV (22%) too high. In rev-vdW-DF2, 29 differences between them of over 0.2 eV (0.87 on average) were 58% off, and 86% had the right sign. So rev-vdW-DF2 missed our pass mark (0.2 eV and 25%, with differences under 50% off and 85% right in sign). RPBE met it. Trends between faces are barely tested. No measured case had a halogen, a precursor or a large ligand, or was on Mo or a silicide.", "In all 26 whole reactions that were checked against tabulated enthalpies (of metal halides, carbonyls and RuO₄), all four methods put the way from the gaseous precursor to the film too far uphill, by a mean 1.6 to 1.9 eV a molecule (47% to 57% of the mean size). Their spread doesn't show this error, and how it's shared among the steps is unknown.", "A random 162 steps were searched again on PET-MAD alone, about three times as hard and from another seed. In rev-vdW-DF2 its top was over 0.1 eV lower (about 14% of a typical barrier) in 24, and that much higher in 11. Only 10 of the lower ones were converged saddles that lead to the products, and those were at most 0.5 eV lower.", "As a test of the program alone, VASP made r²SCAN+rVV10 single points on the same structures for 1099 steps of smaller fragments without spin. Its barriers differed from our DFT code's by a mean 0.004 eV (0.6% of their mean size), and by at most 0.03."], "outcome": "The top is a saddle that was converged on DFT's forces, with a negative curvature along its mode. DFT relaxations from its two sides gave the structures before and after it. Those could stop at 0.05 eV/Å, so either may be a shelf and no true minimum.", "top_above_the_reactants_eV": {"rev-vdW-DF2": 0.51, "r²SCAN+rVV10": 0.48, "optB88-vdW": 0.59, "RPBE": 0.73, "range": "0.25 eV, 43% of their mean size (0.11 eV without RPBE)"}, "reaction_energy_eV": {"rev-vdW-DF2": 0.23, "r²SCAN+rVV10": 0.24, "optB88-vdW": 0.28, "RPBE": 0.17, "range": "0.11 eV, 48% of their mean size (0.05 eV without RPBE)", "signs": "agree"}, "rates": {"about": "By transition-state theory, at kT/h over the highest in free energy of the top and the two sides, with no tunnelling, diffusion or count of equivalent paths. Where two fragments meet, a constant is per site, and is to be multiplied by both coverages. The adsorbate's atoms vibrate harmonically on a rigid slab, with imaginary modes and those under 50 cm⁻¹ raised to that, which understates the entropy of what is loosely bound.", "°C": [200, 300, 400], "forward": {"rev-vdW-DF2_zero_point_change_to_the_top_eV": -0.03, "rev-vdW-DF2_prefactor_over_the_top_at_300_°C_per_s": "1.1e+12", "log10_rate_constant_per_s": {"rev-vdW-DF2": [6.9, 7.8, 8.4], "r²SCAN+rVV10": [7.2, 8.0, 8.7], "optB88-vdW": [6.0, 7.1, 7.8], "RPBE": [4.5, 5.9, 6.8], "range": [2.7, 2.1, 1.9], "range_without_RPBE": [1.2, 0.9, 0.9]}}, "backward": {"rev-vdW-DF2_zero_point_change_to_the_top_eV": -0.01, "rev-vdW-DF2_prefactor_over_the_top_at_300_°C_per_s": "3.3e+11", "log10_rate_constant_per_s": {"rev-vdW-DF2": [8.6, 9.1, 9.5], "r²SCAN+rVV10": [9.1, 9.5, 9.8], "optB88-vdW": [8.3, 8.9, 9.3], "RPBE": [5.7, 6.7, 7.4], "range": [3.4, 2.8, 2.4], "range_without_RPBE": [0.8, 0.6, 0.5]}}}, "in_rev-vdW-DF2": {"apart": {"Al(C2H5)(dmap)*": "Al to 3 Al; O to 1 Al", "Al(dmap)*": "Al to 4 Al and 1 Cu; O to 1 Al", "C2H5*": "C to 1 Al"}, "along_the_path": {"before": {"eV_against_the_top_on_the_structures_mesh": -0.24, "parting_Al1–C2_Å": 2.01, "bonded": "Al to 2 Al; O to 1 Al"}, "top": {"eV_against_the_top_on_the_structures_mesh": 0.0, "parting_Al1–C2_Å": 2.5, "bonded": "Al to 4 Al and 1 Cu; C to 1 Al; O to 1 Al"}, "after": {"eV_against_the_top_on_the_structures_mesh": -0.13, "parting_Al1–C2_Å": 3.4, "bonded": "Al to 4 Al and 1 Cu; C to 1 Al; O to 1 Al"}}, "at_the_top": {"bonds_to_the_slab_Å": {"Al1–Cu(s)": [2.56], "Al1–Al(s)": [2.6, 2.73, 2.88, 2.91], "C2–Al(s)": [2.14], "O15–Al(s)": [1.9]}, "own_bonds_Å": {"Al1–C2": 2.5, "C2–C5": 1.53, "C9–C13": 1.52, "Al1–O15": 1.89, "C13–O15": 1.44, "C13–C16": 1.53, "Al1–N19": 2.16, "C16–N19": 1.49, "N19–C20": 1.49, "N19–C24": 1.48}, "bader_charge_e": -0.54, "bader_charges_e": {"Al1": 1.27, "C2": -0.71, "C5": 0.02, "C9": 0.02, "C13": 0.48, "O15": -1.45, "C16": 0.29, "N19": -1.11, "C20": 0.27, "C24": 0.29}, "work_function_eV": {"clean": 4.06, "with_it": 2.97}, "d_band_centre_of_the_bonded_atoms_when_clean_eV": -3.81, "largest_move_of_a_slab_atom_Å": 0.41, "wavenumbers_cm-1": "72i 60 62 70 80 125 127 150 156 169 198 214 225 234 239 254 259 289 304 356 376 399 416 466 476 491 517 594 813 845 867 906 918 936 980 983 1001 1052 1068 1078 1115 1147 1160 1169 1193 1229 1254 1297 1312 1350 1351 1359 1377 1388 1414 1422 1426 1427 1431 1434 1439 1444 1451 1456 2841 2888 2894 2910 2919 2927 2928 2933 2952 2968 2977 2997 3005 3006 3010 3022 3049", "structure_Å": "Al1 0.00 0.00 1.66; C2 -1.08 -2.13 2.43; H3 -0.36 -1.63 3.10; H4 -0.64 -3.14 2.38; C5 -2.45 -2.16 3.12; H6 -3.12 -2.88 2.63; H7 -2.37 -2.45 4.18; H8 -2.95 -1.18 3.07; C9 3.37 -1.66 3.49; H10 3.98 -1.35 4.35; H11 4.06 -1.93 2.67; H12 2.78 -2.55 3.76; C13 2.46 -0.52 3.06; H14 3.07 0.34 2.73; O15 1.63 -0.91 1.95; C16 1.50 -0.10 4.17; H17 2.04 0.41 4.99; H18 1.02 -1.00 4.58; N19 0.43 0.78 3.63; C20 0.93 2.18 3.50; H21 0.15 2.79 3.00; H22 1.83 2.20 2.88; H23 1.15 2.59 4.50; C24 -0.76 0.79 4.50; H25 -0.52 1.23 5.48; H26 -1.55 1.38 4.02; H27 -1.13 -0.24 4.64; Cu(s) 0.08 -0.17 -0.89; Al(s) -1.89 1.19 0.33; Al(s) 1.55 1.75 -0.02; Al(s) -1.33 -1.97 0.31; Al(s) 1.96 -1.58 0.20"}}, "notes": ["Whatever has over nine atoms other than H is in a wider cell than the rest. Each energy is taken against its own cell's clean slab."], "run_times": ["a search for a fragment's poses with the learned potential PET-MAD (137 atoms): 1,768 s on 16 vCPUs (Intel Xeon).", "a search for a step's saddles with the learned potential PET-MAD (137 atoms): 4,704 s on 16 vCPUs (Intel Xeon).", "rev-vdW-DF2 search for a saddle and its ends in our DFT code, with the learned potential PET-MAD choosing the steps (137 atoms): 558 s on 16 vCPUs (AMD EPYC).", "rev-vdW-DF2 relaxation of a slab in our DFT code (110 atoms): 31 s on 16 vCPUs (AMD EPYC).", "rev-vdW-DF2 single point on a slab in our DFT code, with a search for lower electronic states, 3 runs (110 to 137 atoms): 31 to 241 s each on 16 vCPUs (AMD EPYC).", "r²SCAN+rVV10 single point on a slab in our DFT code, with a search for lower electronic states, 2 runs (110 to 137 atoms): 165 to 344 s each on 16 vCPUs (AMD EPYC).", "optB88-vdW single point on a slab in our DFT code, with a search for lower electronic states, 2 runs (110 to 137 atoms): 66 to 124 s each on 16 vCPUs (AMD EPYC, Intel Xeon).", "RPBE single point on a slab in our DFT code, with a search for lower electronic states, 2 runs (110 to 137 atoms): 41 to 66 s each on 16 vCPUs (AMD EPYC).", "searches for saddles and their ends with a learned potential, and not DFT (137 atoms): 26 s on one shared H100.", "rev-vdW-DF2 force constants of an adsorbate by finite differences in our DFT code, 5 runs (137 atoms): 634 to 1,170 s each on 16 vCPUs (AMD EPYC, Intel Xeon)."]}